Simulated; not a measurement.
{"formula": "Na2B12H12", "space_group": "P2_1/c", "property": "Bader charges", "method": {"name": "r²SCAN, with Bader's analysis of the density", "program": "our DFT code", "known_error": "In our tests on over 100 crystals, our DFT code's and VASP's mean charges of an element differed by 0.01 e in the median, and by about 0.3 e at most, in perchlorates, where our DFT code's match a calculation with all the electrons."}, "notes": ["Sites are numbered by element in the order of the structure's list, and are given only where an element's atoms differ by 0.05 e or more.", "A Bader charge is not an oxidation state: in a salt it's usually smaller, and in an alloy it also counts how the atoms share the space.", "Our own script averages the atoms' charges, and gives any maximum of the density on a bond between two like atoms of a non-metal or metalloid to those atoms.", "The remaining notes are on the crystal's structure and ground state.", "The gap in r²SCAN is typically 20 to 30% too narrow, by our tests."], "caution": "The crystal's structure or ground state is in some doubt; see the notes after the results.", "values": {"mean_charges_e": {"Na": 0.9, "B": 0.5, "H": -0.65}, "charges_of_unlike_sites_e": {"B1": 0.45, "B2": 0.52, "B3": 0.52, "B4": 0.5, "B5": 0.5, "B6": 0.51}, "mean_basin_volumes_Å3": {"Na": 9.8, "B": 6.7, "H": 11.5}}, "structure": {"cell": {"a": 7.05, "b": 10.478, "c": 9.389, "beta": 132.5}, "sites": [["Na", "4e", 0.1167, 0.1852, 0.4761], ["B", "4e", 0.2098, 0.0278, 0.7799], ["B", "4e", 0.2716, 0.0604, 0.9928], ["B", "4e", 0.2606, 0.6001, 0.4265], ["B", "4e", 0.4196, 0.1546, 0.933], ["B", "4e", 0.4005, 0.6051, 0.3249], ["B", "4e", 0.5012, 0.5515, 0.6712], ["H", "4e", 0.0008, 0.0478, 0.6244], ["H", "4e", 0.1071, 0.0993, 0.9871], ["H", "4e", 0.0906, 0.671, 0.3737], ["H", "4e", 0.3649, 0.2357, 0.3852], ["H", "4e", 0.3319, 0.6793, 0.2011], ["H", "4e", 0.4959, 0.5861, 0.79]], "relaxed_in": "r²SCAN", "starting_structure": "a measured one from the Crystallography Open Database"}, "ground_state": {"method": "r²SCAN", "program": "our DFT code", "energy_above_hull_meV_per_atom": 0, "magnetic_order": "none"}, "notes_on_the_results": {"notes": ["The basins leave out 7% of the cell, where the density is under 0.001 electrons per bohr³.", "The remaining notes are on the crystal's structure and ground state.", "Learned potentials relaxed some other structures of this formula and put them higher, and DFT didn't calculate them, so one may still be lower."]}, "run_times": {"this_property": ["Our DFT code, r²SCAN single point with Bader charges (52 atoms, 72 k-points): 26 s on 16 vCPUs (AMD EPYC)."]}}